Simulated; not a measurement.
{"formula": "LaCuW2O8", "space_group": "P-1", "property": "vacancy", "of": {"defect": "Cu vacancy", "charge": 0}, "method": {"name": "r²SCAN supercell, relaxed in a fixed cell", "program": "dft", "known_error": "In 25 pure metals the vacancy's energy was 0.3 eV from the measured one on average and up to 1.1 eV off, and five vacancies other than O's in compounds with a gap were 0.2 to 1.1 eV too low; no alloy or metallic compound was checked, and of magnetic compounds only two oxides, whose O vacancies were 0.3 and 0.9 eV too high."}, "notes": ["It is in a supercell of 96 atoms that repeats every 10.5 Å.", "Only the neutral defect was calculated, though in a crystal with a gap a charged one may cost less.", "The values leave out spin–orbit coupling.", "The remaining notes are on the crystal's structure and ground state.", "r²SCAN binds monovalent Cu in oxides too weakly against divalent Cu and the metal, by about 0.1 eV for each Cu atom in our test against measurement. So it makes Cu₂O unstable against CuO and Cu, though the real one is stable.", "r²SCAN puts Cu's and Ag's filled d levels too high, so such a compound's gap is typically 0.8 to 1.5 eV too narrow, and can close."], "caution": "Some of these results are doubtful; see the notes after them.", "values": {"formation_energy_with_its_atom_put_in_its_element_eV": -0.29, "the_same_with_no_atom_moved_eV": 0.18, "element_as": "fcc Cu (space group Fm-3m)", "change_of_net_moment_muB": null}, "structure": {"cell": {"a": 7.235, "b": 7.453, "c": 7.653, "alpha": 115.33, "beta": 115.44, "gamma": 90.98}, "sites": [["La", "2i", 0.1797, 0.2823, 0.4537], ["Cu", "2i", 0.2252, 0.6914, -0.0341], ["W", "2i", 0.2703, 0.2999, 0.0312], ["W", "2i", 0.3565, 0.9002, 0.7074], ["O", "2i", 0.052, 0.3092, 0.0883], ["O", "2i", 0.1495, 0.9962, 0.8041], ["O", "2i", 0.1802, 0.6476, 0.5567], ["O", "2i", 0.1987, 0.371, 0.8189], ["O", "2i", 0.2942, 0.9856, 0.5136], ["O", "2i", 0.3883, 0.1683, 0.2531], ["O", "2i", 0.4611, 0.5292, 0.2636], ["O", "2i", 0.4814, 0.8261, 0.0116]], "relaxed_in": "r²SCAN", "starting_structure": "a measured one from the Crystallography Open Database"}, "ground_state": {"method": "r²SCAN", "program": "dft", "energy_above_hull_meV_per_atom": 13, "magnetic_order": "none"}, "notes_on_the_results": {"notes": ["Since its energy is below zero, the perfect crystal would give up some Cu to the element.", "Relaxing moves the nearest atoms: 3 O by 0.09 Å outwards on average.", "It has no moment in this cell, where both spins share an odd number of electrons equally, though a lone vacancy would have at least one unpaired. A state with 1.0 μB lies 0.08 eV lower in this cell. It was set aside, since it lies higher once each has its estimated correction for band filling. That estimate is rough for such a vacancy, so its moment is unsure. The crystal's gap in r²SCAN is 1.50 eV, and the vacancy leaves 1.0 holes in the valence band or near it. Electrons or holes crowd the band of so small a cell, and an estimate of that, 0.29 eV, has been taken off the energy. Even so, the vacancy's energy can lie 0.5 eV from a lone one's.", "Many real oxides, nitrides and halides trap a hole on one or two anions beside a cation's vacancy, and a functional without exact exchange tends to spread it. So such a vacancy's empty levels may lie much deeper in the gap, and nothing here shows that it is a shallow acceptor.", "A learned potential (PET-OMat) gave DFT its first guess, and found no other low minimum by pushing the atoms around this vacancy."]}, "run_times": {"this_property": ["The learned potential PET-OMat, relaxations of a supercell with a vacancy (95 atoms, 1 defect position): 2.4 min on 16 vCPUs (AMD EPYC).", "r²SCAN relaxation in a fixed cell, 3 runs (8 k-points): from 54 s (95 atoms, 5 steps) to 1.8 min (95 atoms, spin-polarised, 4 steps) on 16 vCPUs (AMD EPYC), summing to 3.7 min.", "r²SCAN single point, 5 runs: from 19 s (24 atoms, 72 k-points) to 90 s (95 atoms, 8 k-points, spin-polarised) on 16 vCPUs (AMD EPYC), summing to 5.2 min.", "r²SCAN single point (24 atoms, 32 k-points): 17 s on 4 vCPUs (AMD EPYC).", "Together these used 3.0 vCPU-hours.", "Its runs, timed or not, include those on the perfect crystal, but not any shared ones behind its element's energy."]}}